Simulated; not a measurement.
{"formula": "La2ScZn3", "space_group": "P6_3/mmc", "property": "relaxed structure and formation energy", "method": {"name": "r²SCAN", "program": "dft", "known_error": "On alloys and other crystals with few anions or none in our tests, it missed measured formation enthalpies by 0.05 eV per atom and volumes by 1.5% on average. Its competing phases and elements may have used any of our builds. Put on one zero, their energies agreed within 0.13 meV per atom in nine of ten, but about one magnetic run in fifty ended in another state."}, "notes": ["A learned potential took the relaxation's first steps, and DFT finished it. No distortion of lower symmetry was looked for, except any that an order of spins or orbitals brings, so the crystal may be unstable against one.", "The hull is built from a list of measured and predicted phases of these elements, in the same method. Most of those were relaxed by a learned potential and then loosely by DFT, which in a few left the potential's cell as it was.", "In our tests the cohesive energies of 22 transition metals missed by 0.4 eV per atom on average, and a compound carries its elements' errors in proportion.", "The states at the Fermi level are averaged over about 0.1 eV.", "The formation energy is relative to double hcp La, hcp Sc (ferromagnetic in r²SCAN, unlike the real metal; the moments lower that metal by about 40 meV per Sc atom) and hcp Zn.", "Our list of phases has no other structure of this formula, so none was compared."], "caution": "Some of these results are doubtful; see the notes after them.", "values": {"formation_energy_eV_per_atom": -0.267, "energy_above_hull_meV_per_atom": 88, "cohesive_energy_eV_per_atom": 2.98, "band_gap_eV": 0.0, "states_at_fermi_level_per_eV_per_atom": 0.91, "unenhanced_sommerfeld_coefficient_mJ_per_K2_per_mol_of_atoms": 2.14, "density_g_per_cm3": 6.25, "volume_Å3_per_atom": 22.97, "magnetic_order": "none", "dimensions_of_bonding": 3, "is_polar": false, "nearest_neighbours_Å": {"Zn–Zn": 2.76, "Sc–Zn": 2.92, "La–La": 3.24}, "neighbours": {"La": "4 La (1 at 3.24 and 3 at 3.66 Å), 9 Zn (3 at 3.36 and 6 at 3.37 Å) and 3 Sc at 3.47 Å", "Sc": "6 Zn at 2.92 Å and 6 La at 3.47 Å [icosahedron]", "Zn": "4 Zn (2 at 2.76 and 2 at 3.14 Å), 2 Sc at 2.92 Å and 6 La (2 at 3.36 and 4 at 3.37 Å) [icosahedron]"}, "lowest_mixture_of_other_formulas": [{"formula": "LaZn", "space_group": "Pm-3m", "share_of_atoms": 0.667, "formation_energy_eV_per_atom": -0.329, "structure_is_from": "the Materials Project"}, {"formula": "ScZn", "space_group": "Pm-3m", "share_of_atoms": 0.333, "formation_energy_eV_per_atom": -0.407, "structure_is_from": "the Materials Project"}], "energy_above_that_mixture_meV_per_atom": 88}, "structure": {"cell": {"a": 5.898, "c": 9.151}, "sites": [["La", "4f", "1/3", "2/3", 0.0731], ["Sc", "2a", 0, 0, 0], ["Zn", "6h", 0.8224, 0.6448, 0.25]], "relaxed_in": "r²SCAN", "before_relaxation": {"source": "a calculated one from the Alexandria database", "space_group": "P6_3/mmc", "cell": {"a": 5.909, "c": 9.207}, "sites": [["La", "4f", "1/3", "2/3", 0.0734], ["Sc", "2a", 0, 0, 0], ["Zn", "6h", 0.8234, 0.6468, 0.25]]}}, "notes_on_the_results": {"notes": ["In a separate calculation of its elastic constants at 0 K, a strain lowered the structure's energy, so it came out mechanically unstable. These values are for it undistorted.", "No lower state came from starting with parallel or opposed spins."]}, "run_times": {"relaxation_and_ground_state": ["The learned potential PET-MAD, first guess at the structure, which DFT may not use (12 atoms): 13 s on 4 vCPUs (Intel Xeon).", "r²SCAN single point, 13 runs (12 atoms): from 11 s (144 k-points, light settings) to 35 s (144 k-points, spin-polarised, light settings) on 4 vCPUs (AMD EPYC), summing to 5.0 min.", "r²SCAN single point, 3 runs (24 atoms, 72 k-points, spin-polarised, light settings): 13 to 19 s each on 16 vCPUs (AMD EPYC), summing to 51 s.", "r²SCAN relaxation (12 atoms, 196 k-points, 5 steps): 10 s on 16 vCPUs (AMD EPYC).", "r²SCAN single point with band energies (12 atoms, 245 k-points, bands at 88 k-points): 12 s on 16 vCPUs (AMD EPYC).", "Together these used 40 vCPU-minutes."]}}